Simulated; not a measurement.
{"formula": "TbGa3(BO3)4", "space_group": "R32", "property": "Bader charges", "method": {"name": "r²SCAN, with Bader's analysis of the density", "program": "our DFT code", "known_error": "In our tests on ten compounds of lanthanides with 4f in the core, our DFT code's charge on the lanthanide was 0.03 to 0.08 e higher than VASP's, and no other element's differed by more."}, "notes": ["A Bader charge is not an oxidation state: in a salt it's usually smaller, and in an alloy it also counts how the atoms share the space.", "Our own script averages the atoms' charges, and gives any maximum of the density on a bond between two like atoms of a non-metal or metalloid to those atoms.", "The remaining notes are on the crystal's structure and ground state.", "Tb is calculated as trivalent, with its 4f electrons held in the core, so their moment and levels are left out. Its PAW file is pslibrary's, regenerated with an added f projector that was set by agreement with VASP.", "Tb's filled 4f level can really lie above the anions' bands, and narrow the gap greatly.", "The gap in r²SCAN is usually too narrow, unless a real 4f level lies inside it."], "structure": {"cell": {"a": 9.455, "c": 7.438}, "sites": [["Tb", "3a", 0, 0, 0], ["Ga", "9d", 0.5511, 0, 0], ["B", "3b", 0, 0, 0.5], ["B", "9e", 0.4464, 0, 0.5], ["O", "9e", 0.5918, 0, 0.5], ["O", "9e", 0.8543, 0, 0.5], ["O", "18f", 0.0272, 0.2126, 0.1837]], "relaxed_in": "r²SCAN", "starting_structure": "a calculated one from the Materials Project"}, "values": {"mean_charges_e": {"Tb": 2.29, "Ga": 2.09, "B": 2.43, "O": -1.52}, "mean_basin_volumes_Å3": {"Tb": 14.0, "Ga": 6.9, "B": 1.4, "O": 12.6}}, "ground_state": {"method": "r²SCAN", "program": "our DFT code", "energy_above_hull_meV_per_atom": 7, "magnetic_order_without_4f_moments": "none"}, "run_times": {"this_property": ["Our DFT code, r²SCAN single point with Bader charges (20 atoms, 208 k-points): 18 s on 4 vCPUs (AMD EPYC)."]}}